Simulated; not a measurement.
{"formula": "Ni3PtSi4", "space_group": "Pmm2", "property": "orbital make-up of the electronic states", "method": {"name": "r²SCAN, with Löwdin's projections of the states", "program": "our DFT code", "known_error": "In our tests on 61 crystals, our DFT code and VASP agreed within 0.05 eV on a centre and 1 point on a share nine times in ten, but another choice of orbitals often changes a share by 10 to 60% of itself, and typically moves a centre by 0.1 eV, or by 0.3 for an early metal's d and 0.7 for a metal's p."}, "notes": ["Our DFT code projects the states on free atoms' orbitals, made orthogonal by Löwdin's method, and our own script averages over energy, so counts and shares are approximate.", "A shell's centre is the mean energy of the middle 80% of its filled states, over all its element's atoms, and its marks are the means around their 10% and 90% points. Its count includes its share of the bonds, so a formally empty shell has one too.", "Energies are from the Fermi level, and states are counted down to −12 eV, or −17 for Si 3p. A shell may have gaps between its marks, so its centre is a mean and needn't be a level. Weight in a distant band can pull a mark far out, and the centre too.", "Densities of states are of both spins, and are converged to about 5%, except beside narrow peaks and in dips. Those at the Fermi level are averaged over about 0.1 eV, so beside a steep edge they take in its tail.", "The rest of the states lies in shells that aren't named, such as most elements' outer s, or in no orbital, as between the atoms. Most metals' empty p shells aren't projected on, so their neighbours' counts and shares take in part of that weight.", "These states are calculated without spin–orbit coupling, which would split Pt 5d."], "caution": "The crystal's structure or ground state is in some doubt; see the notes after the results.", "structure": {"cell": {"a": 3.322, "b": 6.149, "c": 4.771}, "sites": [["Ni", "1a", 0, 0, 0], ["Ni", "2h", 0.5, 0.2373, 0.3245], ["Pt", "1b", 0, 0.5, 0.9993], ["Si", "1a", 0, 0, 0.5008], ["Si", "1b", 0, 0.5, 0.4958], ["Si", "2h", 0.5, 0.2327, 0.8119]], "relaxed_in": "r²SCAN", "starting_structure": "a calculated one from the Open Quantum Materials Database"}, "values": {"filled_shells": {"Ni 3d": {"electrons_per_atom": 8.9, "centre_eV": -3.05, "lower_mark_eV": -5.0, "upper_mark_eV": -1.8}, "Pt 5d": {"electrons_per_atom": 8.9, "centre_eV": -5.41, "lower_mark_eV": -8.0, "upper_mark_eV": -2.6}, "Si 3p": {"electrons_per_atom": 2.9, "centre_eV": -5.55, "lower_mark_eV": -10.5, "upper_mark_eV": -1.8}}, "states_at_the_fermi_level_per_eV_per_atom": 0.25, "mean_states_per_eV_per_atom_in_ranges_from_the_fermi_level": {"−1.5 to 0 eV": 0.21, "−0.3 to 0 eV": 0.2, "0 to 0.3 eV": 0.33, "0 to 1.5 eV": 0.36}, "shares_at_the_fermi_level_percent": {"Ni 3d": 41, "Si 3p": 33, "Pt 5d": 9, "the rest": 17}, "states_at_the_fermi_level_per_eV_per_atom_of_its_element": {"Ni 3d": 0.27, "Pt 5d": 0.18, "Si 3p": 0.17}}, "ground_state": {"method": "r²SCAN", "program": "our DFT code", "energy_above_hull_meV_per_atom": 104, "magnetic_order": "none"}, "notes_on_the_results": {"notes": ["Within 1.5 eV of the Fermi level the density of states, per eV and atom and averaged over about 0.1 eV, is highest (0.53) at the lower end of that range. Within 1.5 eV of the Fermi level it is lowest (0.13) at −0.60 eV.", "The remaining notes are on the crystal's structure and ground state.", "Another structure of this formula, one built by analogy with a form of Ni₃PtGe₄, in space group Pm, lies 96 meV per atom below the crystal."]}, "run_times": {"this_property": ["Our DFT code, r²SCAN single point with density of states (8 atoms, 528 k-points, 3,080-point k-mesh for the density of states): 29 s on 16 vCPUs (AMD EPYC)."]}}